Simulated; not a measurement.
{"formula": "BaAg5Ga7", "space_group": "Imm2", "property": "optical response and colour of a metal", "method": {"name": "r²SCAN", "program": "dft", "known_error": "In our tests on 21 metals, its reflectance near 633 nm missed the measured one by 4 percentage points in the median, but by 19 to 28 in copper, TiN and AuAl₂, and in an earlier test by 38 in VN."}, "notes": ["The spectrum is that of independent particles, without local fields or spin–orbit coupling. The free electrons' damping isn't calculated, but taken as 0.1 eV. The transitions between bands are smeared by 0.1 eV, and their lifetimes, which would smooth peaks and dips, are left out.", "A reflectance is a flat surface's at normal incidence, and the colour is that of its mirror reflection in daylight. They and ε are means over polarisations. The film is free-standing and has that mean ε, and the sunlight is AM1.5G. The sphere is far smaller than the wavelength, and a value for a range is a mean over photon energy.", "r²SCAN puts the filled d bands of Ag too high, so any transitions from them begin too low, in a true metal by some tenths of an eV.", "The lowest plasmon is taken as the first energy at which ε₁ rises through zero with an ε₂ under 2, or under 5 if that zero is sharp. The strongest peak of energy loss can lie far higher. Over 8 eV ε₁ often grazes zero, so the plasmon can be many eV wide, and another zero could have counted. Its energy hasn't been tested against measurement."], "values": {"unscreened_plasma_energy_of_free_electrons_eV": 4.5, "least_unscreened_plasma_energy_over_polarisations_eV": 3.99, "polarisation_of_plasmon_and_onset": "along a", "lowest_plasmon_eV": 11.4, "interband_onset_eV": null, "reflectance_percent": {"450 nm": 68, "550 nm": 69, "633 nm": 70, "650 nm": 70}, "permittivity_at_633_nm": {"ε1": -14, "ε2": 24}, "interband_ε2": {"0.5 eV": 96, "0.75 eV": 74, "1 eV": 66, "1.25 eV": 52, "1.5 eV": 40, "2 eV": 24, "3 eV": 13, "5 eV": 4.2}, "plasmonic_quality_−ε1/ε2_at_633_nm": 0.58, "colour_CIELAB": {"L*": 86, "a*": 0, "b*": 0, "C*": 0}, "sunlight_absorbed_by_an_opaque_piece_percent": 28, "daylight_through_a_10_nm_film_percent": 17, "width_of_hyperbolic_range_eV": 0.0, "absorption_of_a_small_sphere_in_water_um2_per_um3": {"400 to 700 nm": 12, "700 to 1350 nm": 2.8}, "mean_interband_ε2_from_800_to_2500_nm": 63}, "structure": {"cell": {"a": 5.605, "b": 9.456, "c": 9.435}, "sites": [["Ba", "2a", 0, 0, 0], ["Ag", "2b", 0, 0.5, 0.2871], ["Ag", "8e", 0.2472, 0.2553, 0.7409], ["Ga", "2a", 0, 0, 0.359], ["Ga", "2a", 0, 0, 0.6405], ["Ga", "2b", 0, 0.5, 0.7592], ["Ga", "4d", 0, 0.2662, 0.4878], ["Ga", "4d", 0, 0.3573, 0.0106]], "relaxed_in": "r²SCAN", "starting_structure": "a calculated one from the Alexandria database"}, "ground_state": {"method": "r²SCAN", "program": "dft", "energy_above_hull_meV_per_atom": 90, "magnetic_order": "none"}, "notes_on_the_results": {"notes": ["The free electrons' plasma energy is 4.50 eV (5.1 along a, 4.4 along b and 4.0 along c). The plasmon is given for light polarised along a, where the crystal conducts best. With the transitions between bands, the lowest plasmon lies at 11.40 eV, where that polarisation's ε₁ rises through zero and ε₂, with the free electrons' part, is 1.0.", "For light polarised along a, the ε₂ of the transitions between bands is already over 1 at 0.3 eV, the lowest energy that is looked at, so no onset is given. A clear window, in which it stays under 1 just above the plasmon, is looked for only where the plasmon lies under 5 eV.", "At 633 nm, depending on the polarisation, it reflects 73% along a, 67% along b and 68% along c, a contrast of 6 points.", "The absorption of a small sphere of it in water has no strong, clear peak between 0.5 and 5 eV, but rises to 123 μm² per μm³ by 5 eV. The sphere's plasmon needs ε₁ near −3.5 and a small ε₂.", "From 0.67 eV to 0.94 eV, ε₁ is negative for one polarisation and positive for another. But to count as hyperbolic it has to be larger in size than ε₂ in both, and no such range is 0.05 eV wide. Within that stretch it comes nearest at 0.80 eV, where ε is −33 + 90i along a, −7.3 + 70i along b and 7.9 + 74i along c."]}, "run_times": {"this_property": ["r²SCAN single point with independent-particle optics (13 atoms, 256 k-points, 128-point k-mesh for the optics, 178 bands, k·p interpolation between the k-points): 4.0 min on 4 vCPUs (Intel Xeon)."]}}